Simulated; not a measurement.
{"formula": "Ca9Sn3N2", "space_group": "P-3m1", "property": "magnetic ground state among collinear orders", "method": {"name": "r²SCAN", "program": "dft", "known_error": "On metals with no moment on V to Ni or in an f shell in our tests, it told rightly whether a magnet has a net moment or is an antiferromagnet in 4 of 7, gave moments to 7 of 18 that have no magnetic order, and made weak magnets' moments several times too large. Its competing phases and elements may have used one too. Put on one zero, their energies agreed within 0.13 meV per atom in nine of ten, but about one magnetic run in fifty ended in another state."}, "notes": ["The values with spin–orbit coupling rest on a further run, with no atom moved and the spins started along c. All the others leave it out.", "The polarisation is averaged over about 0.1 eV.", "r²SCAN can give a metal moments that are too large, or that the real one lacks, and can choose the wrong order."], "caution": "Some of these results are doubtful; see the notes after them.", "values": {"magnetic_order": "ferromagnetic", "kind_of_order_is_decided_in_this_method": true, "net_moment_μB_per_formula_unit": 0.95, "magnetisation_T": 0.031, "spin_polarisation_at_fermi_level_percent": 8, "with_spin_orbit": {"net_spin_moment_μB_per_formula_unit": 1.03}, "without_it_on_the_same_k_points": {"net_spin_moment_μB_per_formula_unit": 1.16}, "list_of_orders": [{"order": "parallel spins", "energy_meV_per_magnetic_atom": 0}, {"order": "no moments", "energy_meV_per_magnetic_atom": 26}]}, "structure": {"cell": {"a": 6.966, "c": 8.562}, "sites": [["Ca", "3e", 0.5, 0, 0], ["Ca", "6i", 0.1751, 0.8249, 0.3203], ["Sn", "1a", 0, 0, 0], ["Sn", "2d", "1/3", "2/3", 0.661], ["N", "2d", "1/3", "2/3", 0.1667]], "relaxed_in": "r²SCAN", "starting_structure": "a calculated one from the Alexandria database"}, "ground_state": {"method": "r²SCAN", "program": "dft", "energy_above_hull_meV_per_atom": 0}, "notes_on_the_results": {"notes": ["By their coarse meshes of k-points, the list's energies can be several meV off.", "The moment lies between the atoms.", "This is the lowest state found from seven collinear starts. The list's distances and energies, per magnetic atom, are from rougher runs with fewer k-points, on the structure relaxed from parallel spins. With the two compared states relaxed and with the full k-points, the best other state lies 23 meV per magnetic atom higher. Most of the moment lies outside the spheres of the atoms that count as magnetic, so these energies aren't couplings between those atoms' spins. The atoms that count as magnetic here are 2/3 of the Ca and 2/3 of the Sn."]}}